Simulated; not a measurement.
{"material": "amorphous Ta₃₁Ge₃₀Si₂₄Nb₁₅ oxide", "nominal_atomic_percent": {"Ge": 9.29, "Nb": 4.64, "O": 69.04, "Si": 7.43, "Ta": 9.6}, "how_its_cells_were_made": "The learned potential PET-MAD-S 1.6 cooled 6 melts of about 98 atoms (starting temperature 4100 to 4500 K) at 91 to 99 K/ps, with its pressure corrected to DFT's, to 45% of their starting temperature, and then to 300 K in a few ps. VASP, in r²SCAN+rVV10 without spin, then relaxed each glass's atoms and volume at 0 K. Springs kept the hot anions from pairing. So fast a quench leaves more disorder than a real glass has, and the composition may really crystallise or unmix.", "cells": 6, "density": {"method": "The volume that VASP's r²SCAN+rVV10 gave after the learned potential's quench.", "known_error": "It was 4% from the measured density (root mean square) in 45 oxide glasses and dense films.", "caution": "Some of these results are doubtful; see the notes after them.", "g_per_cm3": 4.61, "notes_on_the_results": {"caution": ["In cell 1, 7.8% of the volume lies over 2.2 Å from any atom, where another cell of this glass has 1%. Such holes can put the density, the conductivity and the dielectric constants far under a dense film's."]}}, "thermal_conductivity": {"method": "Calculated by the harmonic theory of Allen and Feldman, in r²SCAN+rVV10 without spin, by our plane-wave PAW DFT code. That relaxed each cell's atoms again at its volume, to 0.003 eV/Å, and found its force constants by perturbation theory, at 500 eV and Γ. They were interpolated to 4×4×4 wavevectors, with the long-ranged forces of the Born charges. A mode's diffusivity sums its couplings to the others by the heat flux, and we gave that sum's delta function a Gaussian's standard deviation of 1.2 to 1.3 meV, which is four spacings of the lower half of the modes. The modes have Bose–Einstein statistics, and the structure is frozen at every temperature. Anharmonicity, the long free paths of sound waves, any electrons' heat and a film's interfaces are left out.", "known_error": "It usually reads low, and it failed its check on films. For about 55 bulk oxide glasses at room temperature, it gave a median 0.8 of the measured value, and 0.65 to 1.1 for eight in ten. About a quarter of those were measured as diffusivities, which we multiplied by our own heat capacities. For 19 oxide and nitride films the median was 0.8 too, but that range was 0.5 to 1.6, and it predicted the changes between one laboratory's films no better than assuming none. In–Zn and In–Ga–Zn oxides read 0.45 to 0.75, and no oxide of Hf or Zr could be checked. Other temperatures are nearly unchecked, and the cold values can be much lower still, as Si₃N₄'s was at 100 K.", "numerical_tests": "In tests on three to fourteen oxide cells each, other k-points, a higher cutoff or HSE06 moved the value at 300 K by under 2%. Twice the atoms moved Al₂O₃'s by 2%, and SiO₂'s by −1 ± 8%. VASP's force constants, with our own sum, agreed within 3% in two cells.", "cautions": ["Some of these results are doubtful; see the notes after them."], "at_300_k_w_per_m_k": 0.616, "its_standard_error_over_the_cells": 0.02, "by_cell_at_300_k_w_per_m_k": {"1": 0.546, "2": 0.679, "3": 0.63, "4": 0.603, "5": 0.612, "6": 0.627}, "thermal_diffusivity_at_300_k_mm2_per_s": 0.323, "by_temperature_w_per_m_k": {"100 K": 0.353, "150 K": 0.458, "200 K": 0.527, "250 K": 0.578, "300 K": 0.616, "400 K": 0.669, "500 K": 0.701, "600 K": 0.722}, "notes_on_the_results": {"cautions": ["In cells 2 and 4, some interpolated modes away from Γ are imaginary, and are left out."]}}, "minimum_thermal_conductivity": {"method": "Cahill and Pohl's formula, for comparison, with the speeds of sound from Voigt's averages of VASP's r²SCAN+rVV10 elastic constants. For those a learned potential proposed how the ions follow a strain.", "known_error": "For about 75 oxides and nitrides, the value at 300 K was a median 1.0 times the measured one, and 0.7 to 1.6 for eight in ten. Such cells' Young's moduli average about a fifth under the measured ones, so the speeds are probably a tenth low.", "longitudinal_and_transverse_speeds_km_per_s": [4.0, 2.34], "at_300_k_w_per_m_k": 0.74, "at_high_temperature_w_per_m_k": 0.79}, "thermodynamics": {"method": "Our harmonic sums over the same r²SCAN+rVV10 modes of our DFT code, at constant volume.", "known_error": "They weren't checked against measurements. They leave out anharmonicity, expansion, the glass transition and the configurational entropy.", "heat_capacity_j_per_g_k": {"100 K": 0.174, "150 K": 0.256, "200 K": 0.322, "250 K": 0.374, "300 K": 0.415, "400 K": 0.472, "500 K": 0.508, "600 K": 0.532}, "vibrational_entropy_at_300_k_j_per_k_and_mole_of_atoms": 18.5, "zero_point_energy_mev_per_atom": 81.6}, "vibrations": {"method": "Our sums over the same harmonic r²SCAN+rVV10 modes and Allen–Feldman diffusivities of our DFT code, with the cells pooled. A participation ratio is 1 where all atoms share a mode's energy equally.", "known_error": "They weren't checked against measurements. In four cells of various glasses, VASP's wavenumbers agreed within about 5 cm⁻¹ (root mean square). So small a cell describes the lowest band poorly, and overstates a localised mode's participation ratio.", "columns": ["per cent of the modes", "their mean diffusivity in mm²/s", "per cent of the conductivity at 300 K", "their mean participation ratio at Γ", "per cent of the infrared intensity at Γ, by the Born charges of every cell"], "by_wavenumber_per_cm": {"0 to 100": [9.7, 0.629, 27.1, 0.31, 0.4], "100 to 200": [15.7, 0.412, 27.8, 0.42, 2.2], "200 to 300": [15.7, 0.32, 19.9, 0.41, 7.8], "300 to 400": [12.9, 0.23, 10.6, 0.35, 9.1], "400 to 500": [10.6, 0.154, 5.1, 0.26, 8.0], "500 to 600": [7.3, 0.116, 2.2, 0.16, 9.3], "600 to 700": [6.3, 0.141, 1.9, 0.14, 13.0], "700 to 800": [6.0, 0.185, 1.8, 0.14, 16.9], "800 to 900": [5.1, 0.254, 1.7, 0.17, 14.3], "900 to 1000": [5.1, 0.203, 1.0, 0.15, 9.7], "1000 to 1100": [4.1, 0.192, 0.6, 0.1, 6.8], "1100 to 1200": [1.4, 0.104, 0.1, 0.05, 2.4], "1200 to 1300": [0.1, 0.037, 0.0, 0.02, 0.1]}}, "dielectric_response": {"method": "Perturbation theory in r²SCAN+rVV10 by our DFT code, on a shifted 2×2×2 mesh, with the ions' part from the harmonic modes at Γ. One soft mode can dominate that part in a cell, so these are medians over every cell.", "known_error": "These weren't themselves checked against measurements. In 356 oxide cells both constants were a median 2% above those of a method in VASP, whose static constant erred by about 25% against measured oxides. That one was 1.6 to 1.8 times too high for five of nine films with much La or Zr, and only 0.4 to 0.6 of the four highest measured constants, those of Nb₂O₅, SrTa₂O₆, LaLuO₃ and a bismuth borate.", "electronic_dielectric_constant": 3.21, "static_dielectric_constant": 9.88, "mean_born_charges_e": {"Ge": 3.63, "Nb": 5.45, "O": -2.05, "Si": 3.76, "Ta": 5.67}}, "run_times": ["r²SCAN+rVV10 relaxation, perturbation theory with a field and Allen–Feldman sums in our DFT code, 6 runs (97 to 100 atoms): 515 to 659 s each on 16 vCPUs (AMD EPYC)."]}